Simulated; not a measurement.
{"formula": "Cs2PaUSe6", "space_group": "Fm-3m", "property": "relaxed structure and formation energy", "method": {"name": "r²SCAN+rVV10", "program": "dft", "known_error": "On compounds of Pa to Cm in our tests, with or without rVV10, it missed over 50 measured formation enthalpies by 0.07 to 0.08 eV per atom and 147 volumes by 2.2% on average. Its competing phases and elements may have used any of our builds. Put on one zero, their energies agreed within 0.13 meV per atom in nine of ten, but about one magnetic run in fifty ended in another state."}, "notes": ["A learned potential took the relaxation's first steps, and DFT finished it. No distortion of lower symmetry was looked for, except any that an order of spins or orbitals brings, so the crystal may be unstable against one.", "The values with spin–orbit coupling rest on a further run, with no atom moved and the spins started along c. All the others leave it out. With Pa to Cm we haven't tested the coupling's effect on the formation energy against measurement, and it can differ much between functionals and between programs.", "The hull is built from a list of measured and predicted phases of these elements, in the same method. Most of those were relaxed by a learned potential and then loosely by DFT, which in a few left the potential's cell as it was.", "In our tests the cohesive energies of Th to Cm missed by up to 1 eV per atom.", "The formation energy is relative to bcc Cs, tetragonal Pa, α-U and trigonal Se.", "Our list of phases has no other structure of this formula, so none was compared.", "Few compounds of Pa have been made, so a missing competing phase is likelier than usual.", "A partly filled 5f shell has several states in r²SCAN, and a calculation can end in one that is up to 0.1 eV per atom above the lowest, with another gap and another ranking of the magnetic orders.", "The moments on uranium are the spins alone, without the orbital moment, which opposes the spin and is usually as large or larger. The real moments on uranium, and their order, may be quite different, or they may vanish.", "Protactinium and uranium have no stable isotopes, so this crystal is radioactive.", "Its gap is called direct or indirect in the zone of the magnetic cell, which is twice as large as the crystal's primitive cell and folds its bands. r²SCAN puts the filled 5f levels of uranium too high and the empty ones too low, so the real gap may be much wider than r²SCAN's.", "With spin–orbit coupling a gap in r²SCAN+rVV10 is usually too narrow, so it needn't be nearer the real one than the gap without.", "r²SCAN+rVV10 can choose the wrong magnetic order, or give one to a crystal that really has none."], "caution": "Some of these results are doubtful; see the notes after them.", "values": {"formation_energy_eV_per_atom": -1.559, "energy_above_hull_meV_per_atom": 1, "cohesive_energy_eV_per_atom": 4.62, "band_gap_eV": 0.56, "gap_is_direct": true, "least_direct_gap_eV": 0.56, "density_g_per_cm3": 6.12, "volume_Å3_per_atom": 32.81, "magnetic_order": "antiferromagnetic", "kind_of_order_is_decided_in_this_method": true, "net_moment_μB_per_formula_unit": 0.0, "formation_energy_with_spin_orbit_eV_per_atom": -1.571, "band_gap_with_spin_orbit_eV": 0.39, "dimensions_of_bonding": 3, "is_polar": false, "nearest_neighbours_Å": {"U–Se": 2.73, "Pa–Se": 2.75, "Cs–Se": 3.87}, "neighbours": {"Cs": "12 Se at 3.87 Å [CsSe₁₂ cuboctahedron]", "Pa": "6 Se at 2.75 Å [PaSe₆ octahedron]", "U": "6 Se at 2.73 Å [USe₆ octahedron]", "Se": "1 U at 2.73 Å, 1 Pa at 2.75 Å and 4 Cs at 3.87 Å"}, "lowest_mixture_of_other_formulas": [{"formula": "CsPaSe3", "space_group": "Pm-3m", "share_of_atoms": 0.5, "formation_energy_eV_per_atom": -1.641, "structure_is_from": "OQMD"}, {"formula": "CsUSe3", "space_group": "Pm-3m", "share_of_atoms": 0.5, "formation_energy_eV_per_atom": -1.48, "structure_is_from": "Alexandria"}], "energy_above_that_mixture_meV_per_atom": 1}, "structure": {"cell": {"a": 10.948}, "sites": [["Cs", "8c", 0.25, 0.25, 0.25], ["Pa", "4a", 0, 0, 0], ["U", "4b", 0.5, 0.5, 0.5], ["Se", "24e", 0.2508, 0, 0]], "relaxed_in": "r²SCAN+rVV10", "before_relaxation": {"source": "a calculated one from the Alexandria database", "space_group": "Fm-3m", "cell": {"a": 11.057}, "sites": [["Cs", "8c", 0.25, 0.25, 0.25], ["Pa", "4a", 0, 0, 0], ["U", "4b", 0.5, 0.5, 0.5], ["Se", "24e", 0.2507, 0, 0]]}}, "notes_on_the_results": {"notes": ["Through its 6 Se, Pa shares corners with 6 U. Through its 6 Se, U shares corners with 6 Pa. That count leaves out Cs.", "Spin–orbit coupling changes the gap by at most a third, and on average narrows the direct gaps by under a third of the least one, so the bands are taken not to be inverted by it. Its band edges weren't searched for again with spin–orbit coupling, so its gap with that may be too wide."]}, "run_times": {"relaxation_and_ground_state": ["The learned potential PET-OMat, first guess at the structure, which DFT may not use (10 atoms): 9 s on 4 vCPUs (AMD EPYC).", "r²SCAN+rVV10 single point, 5 runs (10 atoms): from 8 s (4×4×4 k-mesh, light settings) to 22 s (128 k-points, spin-polarised) on 4 vCPUs (Intel Xeon), summing to 80 s.", "r²SCAN+rVV10 single point, 3 runs (20 atoms, spin-polarised): from 9 s to 19 s (both of those: 32 k-points, light settings) on 16 vCPUs, summing to 41 s.", "r²SCAN+rVV10 relaxation (10 atoms, 4×4×4 k-mesh, spin-polarised, 4 steps): 37 s on 16 vCPUs (AMD EPYC).", "r²SCAN+rVV10 single point with band energies, 3 runs (20 atoms, spin-polarised): from 14 s (25 k-points, bands at 7 k-points) to 1.7 min (64 k-points, bands at 17 k-points) on 16 vCPUs, summing to 3.0 min.", "r²SCAN+rVV10+SOC single point with band energies (20 atoms, 25 k-points, bands at 7 k-points): 48 s on 16 vCPUs (AMD EPYC).", "Together these used 87 vCPU-minutes."]}}